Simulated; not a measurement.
{"formula": "MnInZrF7", "space_group": "Cmcm", "property": "refractive index and optical absorption", "method": {"name": "r²SCAN+U by independent particles, moved to HSE06's gap, without excitons, local fields, phonons or spin–orbit coupling", "program": "dft", "known_error": "We have no test on magnets, and in our tests on 54 other crystals with direct gaps over 1.2 eV, it missed the refractive index measured below the gap by 3% on average."}, "notes": ["In a magnet one shift for all transitions is crude, and those within an ion's own shell, which colour many such crystals, are missing.", "Spin–orbit coupling, which is left out, may change the gap and this spectrum.", "The onsets share the error of HSE06's gap. We have no test on such salts of divalent manganese, and in our tests on ten ionic halides without moments, to which it gave 4 to 6 eV, HSE06 was 1.1 to 2.6 eV narrower than the measured band gap.", "The remaining notes are on the crystal's structure and ground state.", "In our tests on five chlorides and bromides, the gap in r²SCAN with a U was up to 1.5 eV too narrow. We have tested no fluoride, whose gap may be several eV too narrow.", "r²SCAN+U can choose the wrong magnetic order, or give one to a crystal that really has none."], "caution": "The crystal's structure or ground state is in some doubt; see the notes after the results.", "structure": {"cell": {"a": 6.68, "b": 10.944, "c": 8.29}, "sites": [["Mn", "4c", 0, 0.3082, 0.25], ["In", "4a", 0, 0, 0], ["Zr", "4c", 0, 0.6904, 0.25], ["F", "4c", 0, 0.5042, 0.25], ["F", "8f", 0, 0.3003, 0.506], ["F", "8g", 0.1825, 0.848, 0.25], ["F", "8g", 0.1975, 0.141, 0.25]], "relaxed_in": "r²SCAN+U (U = 1.7 eV on Mn)", "starting_structure": "a calculated one from the Open Quantum Materials Database"}, "values": {"refractive_index_at_long_wavelengths": 1.67, "electronic_permittivity": 2.78, "refractive_index_at_589_nm": 1.7, "refractive_index_at_589_nm_by_polarisation": {"along a": 1.7, "along b": 1.7, "along c": 1.69}, "birefringence_at_long_wavelengths": 0.015, "birefringence_at_589_nm": 0.018, "abbe_number": 31, "onset_of_direct_absorption_at_1_per_μm_eV": 5.32, "onset_above_band_gap_eV": 0.27, "onset_of_direct_absorption_at_10_per_μm_eV": 5.45, "direct_absorption_at_589_nm_per_μm": 0, "efficiency_of_an_ideal_solar_cell_0.5_μm_thick_by_direct_absorption_percent": 0.0}, "ground_state": {"method": "r²SCAN+U", "program": "dft", "energy_above_hull_meV_per_atom": 12, "magnetic_order": "antiferromagnetic", "kind_of_order_is_decided_in_this_method": false}, "notes_on_the_results": {"notes": ["Every transition is moved up by 0.72 eV, which makes the least direct gap 5.13 eV, as in HSE06. The band gap in HSE06 is 5.06 eV, and without phonons nothing is absorbed between the two.", "The transition across r²SCAN+U's least direct gap is weak: its Kane energy 2|p|²/m is 0.03 eV, as a mean over polarisations. That is summed over the 3 transitions within about 0.03 eV of the lowest. The first transition at that point whose mean Kane energy is 1 eV or more lies 0.41 eV higher.", "Some polarisation reaches 1 per μm at 5.28 eV, and at 5.44 eV all of them do, a spread of 0.16 eV. By axis, it is first reached at 5.28 eV along a, 5.32 eV along b and 5.44 eV along c.", "Up to 12 eV, the mean ε₂, smoothed by 0.1 eV, has peaks of 4.3 at 6.3 eV, 3.3 at 9.2 eV and 2.1 at 11.2 eV.", "The remaining notes are on the crystal's structure and ground state.", "The magnetic order is undecided, since the lowest states are too close to rank with confidence."]}, "run_times": {"this_property": ["HSE06 single point with band energies (40 atoms, 12 k-points, bands at 5 k-points, spin-polarised): 54 s on 32 vCPUs (AMD EPYC).", "r²SCAN+U single point with independent-particle optics (40 atoms, 72 k-points, 36-point k-mesh for the optics, 344 bands, k·p interpolation between the k-points, spin-polarised): 4.0 min on 16 vCPUs (AMD EPYC).", "r²SCAN+U single point with independent-particle optics (40 atoms, 72 k-points, 1 k-point for the optics, 111 empty bands, spin-polarised): 1.7 min on 16 vCPUs (AMD EPYC).", "Together these used 2.0 vCPU-hours."]}}